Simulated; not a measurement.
{"formula": "InTe", "space_group": "C2/m", "property": "relaxed structure and formation energy", "method": {"name": "r²SCAN+rVV10", "program": "dft", "known_error": "On layered crystals in our tests, it missed measured formation enthalpies by 0.08 eV per atom and volumes by 1.9% on average. Its competing phases and elements may have used any of our builds. Put on one zero, their energies agreed within 0.13 meV per atom in nine of ten, but about one magnetic run in fifty ended in another state."}, "notes": ["A learned potential took the relaxation's first steps, and DFT finished it. No distortion of lower symmetry was looked for, except any that an order of spins or orbitals brings, so the crystal may be unstable against one.", "The values with spin–orbit coupling rest on a further run, with no atom moved. All the others leave it out.", "The hull is built from a list of measured and predicted phases of these elements, in the same method. Most of those were relaxed by a learned potential and then loosely by DFT, which in a few left the potential's cell as it was.", "The formation energy is relative to fcc In and trigonal Te."], "caution": "Some of these results are doubtful; see the notes after them.", "values": {"formation_energy_eV_per_atom": -0.408, "energy_above_hull_meV_per_atom": 31, "cohesive_energy_eV_per_atom": 2.98, "band_gap_eV": 0.4, "gap_is_direct": false, "least_direct_gap_eV": 0.63, "density_g_per_cm3": 6.25, "volume_Å3_per_atom": 32.21, "magnetic_order": "none", "formation_energy_with_spin_orbit_eV_per_atom": -0.404, "band_gap_with_spin_orbit_eV": 0.36, "least_direct_gap_with_spin_orbit_eV": 0.62, "dimensions_of_bonding": 2, "is_polar": false, "nearest_neighbours_Å": {"In–In": 2.83, "In–Te": 2.89}, "neighbours": {"In": "1 In at 2.83 Å and 3 Te at 2.89 Å [InTe₃, with angles of 93 and 100°]", "Te": "3 In at 2.89 Å"}, "lowest_mixture_of_other_formulas": [{"formula": "In4Te3", "space_group": "Pnnm", "share_of_atoms": 0.553, "formation_energy_eV_per_atom": -0.377, "structure_is_from": "the Materials Project"}, {"formula": "In7Te10", "space_group": "R32", "share_of_atoms": 0.447, "formation_energy_eV_per_atom": -0.424, "structure_is_from": "the Materials Project"}], "energy_above_that_mixture_meV_per_atom": -10}, "measured": ["Measured on InTe (tetragonal TlSe-type, I4/mcm): band gap 0.4 eV (77 K, scanning tunnelling spectroscopy).", "Measured on InTe (I4/mcm): band gap 0.22 eV (polycrystal, optical absorption).", "Measured on InTe (I4/mcm): density 6.29 g/cm³ (298 K).", "Measured on InTe (I4/mcm): formation enthalpy -71.2 kJ/mol (298.15 K, direct synthesis in a calorimetric bomb).", "Measured on InTe (I4/mcm): formation enthalpy -17.2 kcal/mol (298 K).", "Measured on InTe (Fm-3m): volume 29.22 Å³/atom (diffraction)."], "structure": {"cell": {"a": 12.181, "b": 4.417, "c": 5.07, "beta": 109.17}, "sites": [["In", "4i", 0.1097, 0, 0.4605], ["Te", "4i", 0.3431, 0, 0.8542]], "relaxed_in": "r²SCAN+rVV10", "before_relaxation": {"source": "a calculated one from the Alexandria database", "space_group": "C2/m", "cell": {"a": 11.936, "b": 4.428, "c": 5.805, "beta": 107.31}, "sites": [["In", "4i", 0.1099, 0, 0.4505], ["Te", "4i", 0.3366, 0, 0.824]]}}, "notes_on_the_results": {"notes": ["With a gap as narrow as this crystal's, r²SCAN+rVV10 can put the wrong valley lowest, as it does in Ge.", "Through its 3 Te, In shares edges with 2 In, and corners with 2 In (In–Te–In 100°).", "The strongest bonds, judged by their lengths, form layers, and the shortest contact between those is Te–Te at 3.62 Å.", "The crystal lies 31 meV per atom above another structure of this formula, one built by analogy with a form of InSe, in space group R3m. That structure has a formation energy of −0.439 eV per atom and 35.7 Å³ per atom, and is listed with 4 atoms in its primitive cell. On its own mesh of k-points, that structure's gap is 0.7 eV in r²SCAN+rVV10 (a full calculation, which looks between those k-points, may find it up to 1 eV narrower, or closed).", "No moments survive from a start with parallel spins.", "The band gap is indirect, from a point near k = (0.7, 0, −0.28) to the zone-boundary point k = (0, 0, 0.5). The least direct gap lies at the zone-boundary point k = (0, 0, 0.5). Here k is in the reciprocal axes of the conventional cell.", "In r²SCAN+rVV10, a gap as narrow as this crystal's is often half the real one, or less."]}, "run_times": {"relaxation_and_ground_state": ["The learned potential PET-MAD, first guess at the structure, which DFT may not use (4 atoms): 16 s on 4 vCPUs (AMD EPYC).", "r²SCAN+rVV10 single point, 2 runs (4 atoms): 6 s (100 k-points) and 7 s (72 k-points, spin-polarised) on 4 vCPUs (AMD EPYC).", "r²SCAN+rVV10 relaxation, 2 runs (4 atoms): 16 s (147 k-points, 7 steps) and 18 s (135 k-points, 9 steps) on 4 vCPUs (AMD EPYC).", "r²SCAN+rVV10 relaxation (4 atoms, 320 k-points, 6 steps): 9 s on 16 vCPUs (AMD EPYC).", "r²SCAN+rVV10 single point with band energies (4 atoms, 200 k-points, bands at 259 k-points): 6 s on 16 vCPUs (AMD EPYC).", "r²SCAN+rVV10 single point with band energies, 2 runs (4 atoms, 200 k-points): 8 s (bands at 33 k-points) and 9 s (bands at 50 k-points) on 4 vCPUs (AMD EPYC).", "r²SCAN+rVV10+SOC single point with band energies (4 atoms, 100 k-points, bands at 12 k-points): 8 s on 16 vCPUs (AMD EPYC).", "Together these used 11 vCPU-minutes."]}}